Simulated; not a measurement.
{"property": "how strain changes a hop's barrier", "host": "zircon-type ZrSiO4", "formula": "ZrSiO4", "defect": "an interstitial C", "symbol": "C_i", "method": "Plane-wave PAW DFT, in a supercell of 180 sites with one k-point away from Γ, Gaussian smearing of 0.01 eV and no symmetry, at 0 K and without vibrations, dispersion or spin–orbit coupling. The starts are the lowest form and the highest saddle of the lowest path for long-range travel that a search with elastic bands had found in r²SCAN, without strain and with an older build. r²SCAN relaxed the atoms to 0.005 eV/Å without strain, and to 0.01 at each strain of the series. The saddle, to twice those forces, came from a minimum-mode search that tested its curvature and order once but not its ends, and was mostly followed by relaxations across that mode and our own Newton steps along it. HSE06 and PBEsol each moved the atoms again, without strain. Each method has its own lattice and elastic constants, and its cutoff's middle is 570 eV in r²SCAN, 510 eV in HSE06 and 510 eV in PBEsol. Each relaxed cell was searched for lower electronic states. A strained one starts from the unstrained structure and magnetic order, so another form may come lower under strain. Dipoles come from the stress less the perfect supercell's, averaged over the defect's own symmetry. Charged formation energies have Kumagai and Oba's correction, with r²SCAN's static permittivity and its slope in the strain. Their dipoles take the band edge's own slope, in place of the program's estimated offset. A barrier is a plain difference of energies.", "known_error": "This kind missed its check against measurements. The main methods missed five measured migration volumes, all small, by 93% of their mean size on average. Only one was in a host with a gap, germanium, where r²SCAN has the right sign but over twice the size. No saddle's anisotropy was checked. A migration volume can depend on the supercell's size, mostly in oxides and Ge. In r²SCAN a larger supercell changed 13 of 77 migration volumes by over 10% and 0.5 Å³, with a median of 19% among those. Ten of them were among the 32 in oxides, and two among the five in Ge.", "definitions": "Strain and stress are positive in tension. The conventional cell's a lies along x and its b in the plane of x and y, and tensors are listed as xx, yy, zz, yz, xz and xy. The elastic dipole is minus the formation energy's slope in the strain, with the atoms' chemical potentials fixed. The relaxation volume is that energy's slope in the pressure, where 1 Å³ is 6.24 meV/GPa. It's the crystal's change of volume at a fixed number of sites. An atom's listed neighbours are only its nearest, and may leave out bonds that are over about a tenth longer. A charged defect's values depend on where its electrons go, and have the Fermi level tied to the valence band's top unless they name the conduction band. Where a strain splits either edge, dipoles and slopes take its mean. The barrier is the saddle's energy over the lowest form's, which needn't lie beside it, and leaves out the defect's formation. The migration dipole is the saddle's less the mean over the lowest form's orientations, and a positive migration volume means that pressure raises the barrier. Under biaxial strain the crystal is a film on the named plane with a free face, and under uniaxial stress a bar along the named direction with free sides, both by linear elasticity. Slopes are for the printed orientation under each equivalent plane or direction. The series takes at each sign the one that lowers the energy most, as if the defect could turn, and does so for the form and the saddle separately, so it gives the easiest copy of this hop, which needn't be enough for long-range travel. The barrier's slopes hold only while a strain splits the lowest form's orientations by less than kT.", "notes": ["Another path's top lay within 0.15 eV of this saddle, and could come lower under strain.", "This charge needn't be the stable one at a given Fermi level.", "The series changes the barrier by more than the margin at which the search met another saddle on this path and another form. No such rival was strained, so at the larger strains this needn't be the barrier to travel.", "Without strain, one such path runs only along one line, or any equivalent one, and the search found none as low that spreads further."], "host_crystal": {"space_group": "I4_1/amd", "a_b_c_Å": {"r²SCAN": [6.623, 6.623, 5.988], "HSE06": [6.616, 6.616, 5.966], "PBEsol": [6.616, 6.616, 5.976]}, "volume_per_atom_Å3": {"r²SCAN": 10.94, "HSE06": 10.88, "PBEsol": 10.9}, "bulk_modulus_GPa": {"r²SCAN": 223, "HSE06": 223, "PBEsol": 217}, "elastic_constants_in_r²SCAN_GPa": {"C11": 417, "C12": 66, "C13": 154, "C33": 480, "C44": 110, "C66": 49}, "band_gap_eV": {"r²SCAN": 5.24, "HSE06": 6.49, "PBEsol": 4.7}, "gap_under_pressure_meV_per_GPa": {"r²SCAN": 27.6, "HSE06": 27.5, "PBEsol": 25.8}}, "lowest_form": {"charge": -2, "net_spin_μB": 0, "structure_in_r²SCAN": {"point_group_within_0.1_Å": "1", "in_words": "One C has 1 O at 1.48 Å, 1 Si at 1.75 Å and 2 Zr at 2.10 to 2.22 Å, and lies 0.42 Å from a site of O, which in the perfect crystal has 3 neighbours at a mean 2.01 Å. One O lies between the sites, with 1 C at 1.48 Å and 2 Zr at 2.11 to 2.12 Å. The host's other largest moves are O by 0.31 Å.", "nearest_atoms_Å": ["O 0.70 0.05 0.23", "C -0.70 -0.05 -0.23", "Si -0.40 -1.39 -1.31", "Zr -0.27 1.93 0.31", "Zr -0.28 -1.19 1.62", "O 1.92 -1.58 1.46"]}, "Bader_charges_and_volumes_in_r²SCAN": "C -1.20 e and 12.6 Å³; O -1.10 e and 10.0 Å³; the perfect host's O -1.52 e and 13.3 Å³; the perfect host's Si +3.32 e and 2.8 Å³; the perfect host's Zr +2.77 e and 9.6 Å³", "elastic_dipole_eV": {"r²SCAN": [15.1, 14.2, 20.5, 4.0, 2.7, -0.7], "HSE06": [15.6, 14.7, 20.7, 4.2, 2.7, -0.7], "PBEsol": [13.9, 13.3, 18.1, 3.9, 2.5, -0.6]}, "relaxation_volume_Å3": {"r²SCAN": 11.4, "HSE06": 11.7, "PBEsol": 10.8}, "relaxation_volume_with_the_Fermi_level_at_the_conduction_band_Å3": {"r²SCAN": 2.6, "HSE06": 2.9, "PBEsol": 2.5}}, "saddle": {"charge": -2, "net_spin_μB": 0, "structure_in_r²SCAN": {"point_group_within_0.1_Å": "2", "in_words": "One C lies between the sites, with 2 Si at 1.92 Å, 2 O at 2.06 Å and 2 Zr at 2.61 to 2.62 Å. The host's other largest moves are O by 0.40 Å, O by 0.39 Å, O by 0.39 Å and O by 0.39 Å.", "nearest_atoms_Å": ["C 0.00 0.00 0.00", "Si -1.36 -1.13 -0.74", "Si 1.37 -1.14 0.73", "O -1.99 -0.09 0.51", "O 1.99 -0.09 -0.52", "Zr -1.54 1.98 0.73", "O 0.41 -1.59 2.04", "O -0.40 -1.58 -2.05", "Zr 1.55 1.98 -0.75"]}, "Bader_charges_and_volumes_in_r²SCAN": "C -1.57 e and 14.2 Å³", "elastic_dipole_eV": {"r²SCAN": [-5.9, 6.1, 17.0, 0.0, -6.5, 0.0], "HSE06": [-5.4, 6.6, 17.1, 0.0, -6.6, 0.0], "PBEsol": [-6.4, 5.4, 14.8, 0.0, -6.0, 0.0]}, "relaxation_volume_Å3": {"r²SCAN": 2.7, "HSE06": 2.8, "PBEsol": 2.0}, "relaxation_volume_with_the_Fermi_level_at_the_conduction_band_Å3": {"r²SCAN": -6.2, "HSE06": -6.0, "PBEsol": -6.3}}, "hop": {"largest_moves_between_its_ends": "C by (-2.5, 0.0, 0.5) Å, O by (-1.0, 0.2, 0.4) Å and O by (-1.0, -0.2, 0.4) Å", "barrier_eV": {"r²SCAN": 1.59, "HSE06": 1.75, "PBEsol": 1.33}, "migration_dipole_eV": {"r²SCAN": [-20.5, -8.5, -3.4, 0.0, -6.5, 0.0], "HSE06": [-20.5, -8.5, -3.6, 0.0, -6.6, 0.0], "PBEsol": [-20.0, -8.2, -3.3, 0.0, -6.0, 0.0]}, "migration_volume_Å3": {"r²SCAN": -8.7, "HSE06": -8.9, "PBEsol": -8.7}, "slopes_of_the_barrier": {"meV_per_%_of_biaxial_strain": {"(0 0 1)": {"r²SCAN": 268, "HSE06": 268, "PBEsol": 260}}, "meV_per_%_of_strain_under_uniaxial_stress": {"[1 0 0]": {"r²SCAN": 191, "HSE06": 191, "PBEsol": 185}, "[0 1 0]": {"r²SCAN": 65, "HSE06": 65, "PBEsol": 61}}}, "classical_rates_with_an_assumed_prefactor_of_1e13_per_s": {"at_400_°C": {"log10_of_hops_per_s": {"r²SCAN": 1.1, "HSE06": -0.1, "PBEsol": 3.0}, "factor_at_1_GPa_of_pressure": {"r²SCAN": 2.6, "HSE06": 2.6, "PBEsol": 2.5}, "range_of_the_methods_in_decades": 3.1}}}, "agreement_of_the_methods": "Each of the defect's volumes and slopes has 3 methods. Of the 8 that aren't close to zero, they agree on every sign, and their range is a median 5% of the largest size.", "series_in_r²SCAN": {"hydrostatic_pressure": {"volume_change_%": [-1.5, 0.0, 1.5], "pressure_GPa": [3.48, 0.0, -3.21], "lowest_form": {"mean_distance_from_C_to_its_1_nearest_O_Å": [1.486, 1.48, 1.475]}, "saddle": {"mean_distance_from_C_to_its_2_nearest_Si_Å": [1.917, 1.921, 1.924]}, "barrier_eV": [1.399, 1.587, 1.764]}, "biaxial_strain_on_(0 0 1)": {"strain_%": [-2.0, -1.0, 0.0, 1.0, 2.0], "stress_GPa": [-8.51, -4.05, 0.0, 3.64, 6.89], "volume_change_per_unit_strain": 1.36, "lowest_form": {"mean_distance_from_C_to_its_1_nearest_O_Å": [1.494, 1.486, 1.48, 1.475, 1.471]}, "saddle": {"mean_distance_from_C_to_its_2_nearest_Si_Å": [1.906, 1.914, 1.921, 1.927, 1.934]}, "barrier_eV": [1.018, 1.311, 1.587, 1.847, 2.09]}, "uniaxial_stress_along_[1 0 0]_unless_another_is_named": {"strain_%": [-1.0, 0.0, 1.0], "stress_GPa": [-3.81, 0.0, 3.53], "volume_change_per_unit_strain": 0.65, "lowest_form": {"direction": ["[0 1 0]", null, "[1 0 0]"], "mean_distance_from_C_to_its_1_nearest_O_Å": [1.484, 1.48, 1.479]}, "saddle": {"direction": ["[1 0 0]", null, "[0 1 0]"], "mean_distance_from_C_to_its_2_nearest_Si_Å": [1.917, 1.921, 1.924]}, "barrier_eV": [1.397, 1.587, 1.656]}}, "run_times": ["r²SCAN relaxation and search for lower states of the perfect supercell, in the DFT code (180 atoms): 416 s on 8 vCPUs (AMD EPYC).", "r²SCAN relaxation and search for lower states, in the DFT code (181 atoms): 364 s on 8 vCPUs (AMD EPYC 9755).", "r²SCAN relaxations and searches for lower states under strain of the perfect supercell, in the DFT code, 4 runs (180 atoms): 612 to 976 s each on 8 vCPUs (AMD EPYC).", "r²SCAN relaxations and searches for lower states under strain, in the DFT code (181 atoms): 2,552 s on 8 vCPUs (AMD EPYC 9755).", "r²SCAN saddle search and search for lower states, in the DFT code (181 atoms): 1,467 s on 8 vCPUs (AMD EPYC 9755).", "r²SCAN saddle searches and searches for lower states under strain, in the DFT code (181 atoms): 4,242 s on 8 vCPUs (AMD EPYC 9755).", "HSE06 relaxation and search for lower states of the perfect supercell, in the DFT code (180 atoms): 40 s on one H100.", "HSE06 relaxation and search for lower states, in the DFT code (181 atoms): 37 s on one H100.", "HSE06 saddle search and search for lower states, in the DFT code (181 atoms): 37 s on one H100.", "PBEsol relaxation and search for lower states of the perfect supercell, in the DFT code (180 atoms): 130 s on 8 vCPUs (AMD EPYC).", "PBEsol relaxation and search for lower states, in the DFT code (181 atoms): 157 s on 8 vCPUs (AMD EPYC 9755).", "PBEsol saddle search and search for lower states, in the DFT code (181 atoms): 148 s on 8 vCPUs (AMD EPYC 9755)."]}